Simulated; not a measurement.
{"formula": "Nb5Sb", "space_group": "Cmmm", "property": "Mössbauer parameters", "of": {"nucleus": "121Sb"}, "method": {"name": "r²SCAN", "program": "dft", "known_error": "In our tests its isomer shifts missed 16 measured ones by 0.5 mm/s on average, and its quadrupole couplings missed 83 measured ones of various elements, three of them Sb's, by 10% in the median."}, "notes": ["The parameters are for atoms at rest. Velocities are for the γ ray of 37.13 keV. The coupling is eQVzz, for the ground level's tabulated quadrupole moment Q of −543 mb (Stone, IAEA, INDC(NDS)-0833, 2021).", "The isomer shift is against InSb, from the density at the nucleus by a straight line that is fitted to the measured shifts of 16 sites. In our tests that line put InSb itself at +0.47 mm/s, and not at zero. How well it ranks similar crystals hasn't been tested.", "Spin–orbit coupling is left out, which can move the gradients at and beside Sb. In our tests it moved some heavy elements' by next to nothing, and Bi's in Bi₂Se₃ by over half."], "values": {"sites": {"Sb": {"isomer_shift_mm_per_s": 2.74, "quadrupole_coupling_mm_per_s": -1.14, "Vzz_1e21_V_per_m2": 2.61, "asymmetry": 0.46, "Vzz_axis": "along b"}}}, "structure": {"cell": {"a": 4.584, "b": 13.74, "c": 3.522}, "sites": [["Nb", "2a", 0, 0, 0], ["Nb", "4i", 0, 0.3275, 0], ["Nb", "4j", 0, 0.162, 0.5], ["Sb", "2c", 0.5, 0, 0.5]], "relaxed_in": "r²SCAN", "starting_structure": "a calculated one from the Alexandria database"}, "ground_state": {"method": "r²SCAN", "program": "dft", "energy_above_hull_meV_per_atom": 80, "magnetic_order": "none"}, "notes_on_the_results": {"notes": ["By Löwdin's projections, Sb's valence shell holds 1.38 s and 3.53 p electrons, of which the p orbital along the axis of Vzz holds 1.19 electrons, and the two across it 1.17 each on average. These counts move charge from anions to cations, so they compare only between sites with like neighbours, and to about 0.03 electron. In our tests an imbalance of under 0.2 electron followed the gradient poorly. In a few test crystals an s electron was worth about −19 mm/s of shift, and a p electron +1."]}, "run_times": {"this_property": ["r²SCAN single point with electric field gradients (6 atoms, 3,600 k-points): 16 s on 16 vCPUs (AMD EPYC).", "r²SCAN single point with electric field gradients (6 atoms, 1,728 k-points): 26 s on 4 vCPUs (AMD EPYC).", "r²SCAN single point (6 atoms, 756 k-points): 21 s on 4 vCPUs (AMD EPYC).", "Together these used 7.4 vCPU-minutes."]}}